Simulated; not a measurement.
{"formula": "Sc12HfAl3", "space_group": "P4/mmm", "property": "Bader charges", "method": {"name": "r²SCAN, with Bader's analysis of the density", "program": "our DFT code", "known_error": "In our tests on over 100 crystals, our DFT code's and VASP's mean charges of an element differed by 0.01 e in the median, and by about 0.3 e at most, in perchlorates, where our DFT code's match a calculation with all the electrons."}, "notes": ["Sites are numbered by element in the order of the structure's list, and are given only where an element's atoms differ by 0.05 e or more.", "A Bader charge is not an oxidation state: in a salt it's usually smaller, and in an alloy it also counts how the atoms share the space.", "Our own script averages the atoms' charges, and gives any maximum of the density on a bond between two like atoms of a non-metal or metalloid to those atoms.", "Electrons between the atoms, as in an electride, count as an atom's unless the density has a maximum there.", "The values leave out spin–orbit coupling.", "The remaining notes are on the crystal's structure and ground state.", "r²SCAN can give a metal moments that are too large, or that the real one lacks, and can choose the wrong order."], "structure": {"cell": {"a": 4.473, "c": 17.949}, "sites": [["Sc", "1a", 0, 0, 0], ["Sc", "1b", 0, 0, 0.5], ["Sc", "2g", 0, 0, 0.2571], ["Sc", "4i", 0, 0.5, 0.1293], ["Sc", "4i", 0, 0.5, 0.3758], ["Hf", "1c", 0.5, 0.5, 0], ["Al", "1d", 0.5, 0.5, 0.5], ["Al", "2h", 0.5, 0.5, 0.2547]], "relaxed_in": "r²SCAN", "starting_structure": "a calculated one from the Alexandria database"}, "values": {"mean_charges_e": {"Sc": 0.85, "Hf": -2.68, "Al": -2.32}, "charges_of_unlike_sites_e": {"Sc1": 1.02, "Sc2": 0.89, "Sc3": 0.45, "Sc4": 0.96, "Sc5": 0.9}, "mean_basin_volumes_Å3": {"Sc": 16.6, "Hf": 44.4, "Al": 36.9}, "electrons_outside_the_atoms_per_formula_unit": 0.57}, "ground_state": {"method": "r²SCAN", "program": "our DFT code", "energy_above_hull_meV_per_atom": 59, "magnetic_order": "ferrimagnetic"}, "notes_on_the_results": {"notes": ["The density has maxima away from the nuclei, whose 0.57 electrons per formula unit belong to no atom."]}, "run_times": {"this_property": ["Our DFT code, r²SCAN single point with Bader charges (16 atoms, 676 k-points, spin-polarised): 82 s on 16 vCPUs (AMD EPYC)."]}}